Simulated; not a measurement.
{"formula": "SrYbSi4N7", "space_group": "P6_3mc", "property": "refractive index and optical absorption", "method": {"name": "r²SCAN by independent particles, moved to HSE06's gap, without excitons, local fields, phonons or spin–orbit coupling", "program": "dft", "known_error": "We have no test on compounds of ytterbium, and in our tests on 54 other crystals with direct gaps over 1.2 eV, it missed the refractive index measured below the gap by 3% on average."}, "notes": ["Spin–orbit coupling, which is left out, splits a partly filled f shell, and may change the gap and this spectrum markedly.", "The onsets share the error of HSE06's gap. We have no test on such magnets, and in our tests on 44 magnetic insulators of 3d metals HSE06 missed the measured gap by 0.7 eV on average.", "The remaining notes are on the crystal's structure and ground state.", "r²SCAN binds trivalent Yb too weakly, by about 0.6 eV for each Yb atom beyond its usual error, and divalent YbCl₂ by 0.4, in our tests against measurement. It also puts Yb's filled 4f levels too high, which narrows the gap of a compound of divalent Yb or closes it.", "Beside the open 4f shell of trivalent Ce, Eu or Yb, the gap in r²SCAN usually opens at the 4f levels, and was 4 to 8 times too narrow in our tests on five oxides.", "r²SCAN can choose the wrong magnetic order, or give one to a crystal that really has none."], "caution": "Some of these results are doubtful; see the notes after them.", "values": {"refractive_index_at_long_wavelengths": 1.98, "electronic_permittivity": 3.94, "refractive_index_at_589_nm": 2.01, "refractive_index_at_589_nm_by_polarisation": {"across c": 2.02, "along c": 2.01}, "birefringence_at_long_wavelengths": 0.009, "birefringence_at_589_nm": 0.012, "abbe_number": 45, "onset_of_direct_absorption_at_1_per_μm_eV": 3.75, "onset_above_band_gap_eV": 0.08, "onset_of_direct_absorption_at_10_per_μm_eV": 4.23, "direct_absorption_at_589_nm_per_μm": 0, "efficiency_of_an_ideal_solar_cell_0.5_μm_thick_by_direct_absorption_percent": 0.5}, "structure": {"cell": {"a": 5.981, "c": 9.756}, "sites": [["Sr", "2b", "1/3", "2/3", 0], ["Yb", "2b", "1/3", "2/3", 0.3707], ["Si", "2a", 0, 0, 0.4464], ["Si", "6c", 0.1737, 0.8263, 0.6804], ["N", "2a", 0, 0, 0.2556], ["N", "6c", 0.154, 0.846, 0.5065], ["N", "6c", 0.4893, 0.5107, 0.7337]], "relaxed_in": "r²SCAN", "starting_structure": "a calculated one from the Materials Project"}, "ground_state": {"method": "r²SCAN", "program": "dft", "energy_above_hull_meV_per_atom": 0, "magnetic_order": "ferromagnetic", "kind_of_order_is_decided_in_this_method": false}, "notes_on_the_results": {"notes": ["The shift to HSE06's gap, of 3.21 eV, is probably set by d or f levels. It would then be false for the other transitions, and this spectrum far from the real one.", "Every transition is moved up by 3.21 eV, which makes the least direct gap 3.68 eV, as in HSE06. That is also its band gap.", "The transition across r²SCAN's least direct gap, at M, is forbidden or nearly so: its Kane energy 2|p|²/m is under 0.01 eV. No transition at that point up to 3.0 eV higher has a mean Kane energy of 1 eV.", "Some polarisation reaches 1 per μm at 3.70 eV, and at 3.83 eV all of them do, a spread of 0.13 eV. By axis, it is first reached at 3.73 eV across c and 3.77 eV along c.", "Up to 11 eV, the mean ε₂, smoothed, has peaks of 0.73 at 4.3 eV, 0.45 at 5.5 eV and 0.30 at 6.5 eV.", "The shift exceeds the gap that it corrects, so the strength of the absorption near the edge is uncertain. Where that absorption is strong, the index is uncertain too, even at long wavelengths. In a magnet one shift for all transitions is crude, and those within an ion's own shell, which colour many such crystals, are missing. Its magnetic order, with its orbitals, has less symmetry than the given structure, and so adds to any difference between polarisations. Domains, or warmth, would average that part out. r²SCAN misplaces the f levels of Yb, so the transitions from or to them are unreliable.", "The order of its spins splits polarisations that the given structure makes alike, so the spread of the onsets is unsure, and the birefringence may owe something to that order.", "The remaining notes are on the crystal's structure and ground state.", "The magnetic order is undecided, since the lowest states are too close to rank with confidence.", "The gap depends on the order: in r²SCAN and on the same k-points, another state, with opposed spins and no net moment, has a gap that is 0.11 eV wider."]}, "run_times": {"this_property": ["HSE06 single point with band energies (26 atoms, 24 k-points, bands at 3 k-points, spin-polarised): 10 min on 16 vCPUs (AMD EPYC).", "r²SCAN single point with independent-particle optics, 2 runs (26 atoms, 144 k-points, spin-polarised): 1.9 min (1 k-point for the optics, 50 empty bands) and 13 min (90 empty bands) on 16 vCPUs (AMD EPYC).", "Together these used 6.7 vCPU-hours."]}}